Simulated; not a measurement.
{"formula": "Ti2Ni2Pt", "space_group": "P4/mbm", "property": "electric field gradients and quadrupole couplings", "method": {"name": "r²SCAN", "program": "our DFT code", "known_error": "These runs use's own PAW data, which differ from the ground state's."}, "notes": ["The gradients are for atoms at rest. Vzz is the tensor's principal value of largest size. A coupling is the size of eQVzz/h, for the isotope's tabulated quadrupole moment Q (Stone, IAEA, INDC(NDS)-0833, 2021).", "Spin–orbit coupling is left out, which can move the gradients at and beside Pt. In our tests it moved some heavy elements' by next to nothing, and Bi's in Bi₂Se₃ by over half.", "We haven't compared a gradient at Pt with measurement, so the known error doesn't cover it."], "caution": "Some of these results are doubtful; see the notes after them.", "structure": {"cell": {"a": 6.779, "c": 2.911}, "sites": [["Ti", "4g", 0.1749, 0.6749, 0], ["Ni", "4h", 0.3746, 0.8746, 0.5], ["Pt", "2b", 0, 0, 0.5]], "relaxed_in": "r²SCAN", "starting_structure": "a calculated one from the Alexandria database"}, "values": {"sites": {"Ti": {"Vzz_1e21_V_per_m2": -1.6, "asymmetry": 0.25, "isotope": "49Ti", "quadrupole_coupling_size_MHz": 9.58, "highest_NQR_line_MHz": 2.04}, "Ni": {"Vzz_1e21_V_per_m2": 8.16, "asymmetry": 0.14, "isotope": "61Ni", "quadrupole_coupling_size_MHz": 31.9, "highest_NQR_line_MHz": 16.0}, "Pt": {"Vzz_1e21_V_per_m2": 17.3, "asymmetry": 0.0, "Vzz_axis": "along c (towards a neighbouring Pt)"}}}, "ground_state": {"method": "r²SCAN", "program": "our DFT code", "energy_above_hull_meV_per_atom": 18, "magnetic_order": "none"}, "notes_on_the_results": {"notes": ["By Löwdin's projections in our DFT code, Pt's d orbitals hold 8.95 electrons, and dxy + dx²−y² − (dxz + dyz)/2 − dz² is −0.02, with z along the axis of Vzz. These counts move charge from anions to cations, so they compare only between sites with like neighbours, and to about 0.03 electron. A positive imbalance makes Vzz more positive, but uneven p orbitals, which aren't counted, often outweigh it.", "The gradient at Pt is what is left of large parts that cancel.", "The gradient at Ni is less sure than the known error says. In our repeats of gradients over 0.3 × 10²¹ V/m² that passed our other checks, our DFT code's and VASP's sizes differed by over a quarter at 17 of 48 sites of Ni, against 4% of the sites of most other elements.", "At Ti and Ni, a coarser mesh of k-points may change the gradient by up to a quarter, or by 0.04 × 10²¹ V/m² where it is small."]}, "run_times": {"this_property": ["Our DFT code, r²SCAN single point with electric field gradients (10 atoms, 2,916 k-points): 53 s on 4 vCPUs (Intel Xeon).", "Our DFT code, r²SCAN single point with electric field gradients on a coarser k-mesh as a check (10 atoms, 1,372 k-points): 1.8 min on 4 vCPUs (Intel Xeon).", "Our DFT code, r²SCAN single point (10 atoms, 648 k-points): 25 s on 4 vCPUs (AMD EPYC).", "Together these used 12 vCPU-minutes."]}}